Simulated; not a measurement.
{"formula": "VCrP4", "space_group": "Cm", "property": "orbital make-up of the electronic states", "method": {"name": "r²SCAN, with Löwdin's projections of the states", "program": "our DFT code", "known_error": "In our tests on 61 crystals, our DFT code and VASP agreed within 0.05 eV on a centre and 1 point on a share nine times in ten, but another choice of orbitals often changes a share by 10 to 60% of itself, and typically moves a centre by 0.1 eV, or by 0.3 for an early metal's d and 0.7 for a metal's p."}, "notes": ["Our DFT code projects the states on free atoms' orbitals, made orthogonal by Löwdin's method, and our own script averages over energy, so counts and shares are approximate.", "A shell's centre is the mean energy of the middle 80% of its filled states, over all its element's atoms, and its marks are the means around their 10% and 90% points. Its count includes its share of the bonds, so a formally empty shell has one too.", "Energies are from the Fermi level, and states are counted down to −17 eV. A shell may have gaps between its marks, so its centre is a mean and needn't be a level. Weight in a distant band can pull a mark far out, and the centre too.", "Densities of states are of both spins, and are converged to about 5%, except beside narrow peaks and in dips. Those at the Fermi level are averaged over about 0.1 eV, so beside a steep edge they take in its tail.", "The rest of the states lies in shells that aren't named, such as most elements' outer s, or in no orbital, as between the atoms. Most metals' empty p shells aren't projected on, so their neighbours' counts and shares take in part of that weight.", "The remaining notes are on the crystal's structure and ground state.", "r²SCAN puts the magnetic metals Cr, Fe and Co too low in energy beside many of their compounds, so one that has been made can seem unstable, most of all where that element is among its competing phases.", "r²SCAN can give a metal moments that are too large, or that the real one lacks, and can choose the wrong order."], "caution": "The crystal's structure or ground state is in some doubt; see the notes after the results.", "structure": {"cell": {"a": 8.287, "b": 3.052, "c": 7.136, "beta": 119.19}, "sites": [["V", "2a", 0, 0, 0], ["Cr", "2a", 0.3153, 0, 0.4051], ["P", "2a", 0.0101, 0, 0.6665], ["P", "2a", 0.2976, 0, 0.7264], ["P", "2a", 0.5549, 0, 0.297], ["P", "2a", 0.7604, 0, 0.1084]], "relaxed_in": "r²SCAN", "starting_structure": "a calculated one from the Open Quantum Materials Database"}, "values": {"filled_shells": {"V 3d": {"electrons_per_atom": 4.1, "centre_eV": -2.31, "lower_mark_eV": -6.7, "upper_mark_eV": -0.5}, "Cr 3d": {"electrons_per_atom": 5.4, "centre_eV": -2.51, "lower_mark_eV": -6.8, "upper_mark_eV": -0.6}, "P 3p": {"electrons_per_atom": 3.4, "centre_eV": -4.42, "lower_mark_eV": -9.6, "upper_mark_eV": -1.6}}, "states_at_the_fermi_level_per_eV_per_atom": 0.15, "mean_states_per_eV_per_atom_in_ranges_from_the_fermi_level": {"−1.5 to 0 eV": 0.47, "−0.3 to 0 eV": 0.46, "0 to 0.3 eV": 0.1, "0 to 1.5 eV": 0.41}, "shares_at_the_fermi_level_percent": {"Cr 3d": 40, "V 3d": 38, "P 3p": 14, "the rest": 8}, "states_at_the_fermi_level_per_eV_per_atom_of_its_element": {"V 3d": 0.33, "Cr 3d": 0.35, "P 3p": 0.031}}, "ground_state": {"method": "r²SCAN", "program": "our DFT code", "energy_above_hull_meV_per_atom": 53, "magnetic_order": "antiferromagnetic", "kind_of_order_is_decided_in_this_method": false}, "notes_on_the_results": {"notes": ["Within 1.5 eV of the Fermi level the density of states, per eV and atom and averaged over about 0.1 eV, is highest (0.78) at +1.45 eV. Within 1.5 eV of the Fermi level it is lowest (0.089) at +0.10 eV.", "The remaining notes are on the crystal's structure and ground state.", "The magnetic order is undecided, since the lowest states are too close to rank with confidence.", "The ground state's bands, in r²SCAN, touch or overlap only slightly, and that functional can close a real gap."]}, "run_times": {"this_property": ["Our DFT code, r²SCAN single point with density of states (12 atoms, 432 k-points, 3,174-point k-mesh for the density of states, spin-polarised): 1.8 min on 16 vCPUs (AMD EPYC)."]}}